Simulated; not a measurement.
{"formula": "LuZn3P3", "space_group": "P6_3/mmc", "property": "effective masses", "method": {"name": "r²SCAN without spin–orbit coupling or phonons, as the bare bands' conductivity masses, averaged over each edge's carriers at 300 K", "program": "The DFT code and BoltzTraP2 26.3.1", "known_error": "In our tests against HSE06 with spin–orbit coupling, r²SCAN's mean masses were 8% off for the electrons of 12 semiconductors and 13% off for the holes of nine, which were mostly too light."}, "notes": ["A carrier's mass is the harmonic mean over directions.", "The distance to the next band is the least at one k-point, among the states within 0.1 eV of the edge.", "Spin–orbit coupling splits a degenerate valence top, and can make the holes' density-of-states mass lighter."], "structure": {"cell": {"a": 3.941, "c": 19.655}, "sites": [["Lu", "2a", 0, 0, 0], ["Zn", "2c", "1/3", "2/3", 0.25], ["Zn", "4f", "1/3", "2/3", 0.6282], ["P", "2d", "1/3", "2/3", 0.75], ["P", "4f", "1/3", "2/3", 0.0823]], "relaxed_in": "r²SCAN", "starting_structure": "a calculated one, made by putting other elements into a structure from the Materials Project or the Crystallography Open Database and relaxing it with the learned potential PET-OMat"}, "values": {"electron_mass_mₑ": 0.42, "electron_masses_by_direction_mₑ": {"in the ab plane": 0.28, "along c": 29}, "electron_density_of_states_mass_mₑ": 3.3, "effective_density_of_conduction_states_at_300_K_per_cm3": 1.5e+20, "conduction_bottom_at": "M", "distance_to_the_next_conduction_band_eV": 0.0, "hole_mass_mₑ": 0.43, "hole_masses_by_direction_mₑ": {"in the ab plane": 0.35, "along c": 0.78}, "hole_density_of_states_mass_mₑ": 0.72, "effective_density_of_valence_states_at_300_K_per_cm3": 1.5e+19, "valence_top_at": "Γ", "distance_to_the_next_valence_band_eV": 0.0}, "ground_state": {"method": "r²SCAN", "program": "dft", "energy_above_hull_meV_per_atom": 0, "magnetic_order": "none"}, "notes_on_the_results": {"notes": ["Two bands meet at the valence top, to within 5 meV.", "The remaining notes are on the crystal's structure and ground state.", "At its size, the gap in r²SCAN is typically 20 to 40% too narrow, by our tests, and can be under half the real one."]}, "run_times": {"this_property": ["r²SCAN single point with band energies, 2 runs (14 atoms, 128 k-points): 24 s (bands at 32 k-points) and 25 s (bands at 29 k-points) on 4 vCPUs (Intel Xeon).", "r²SCAN single point with band energies, 4 runs (14 atoms, 128 k-points): from 12 s (bands at 106 k-points) to 40 s (bands at 320 k-points) on 16 vCPUs (Intel Xeon), summing to 91 s.", "BoltzTraP2, band interpolation and Boltzmann transport (14 atoms, 7 bands, 319 irreducible k-points): 32 s on 4 vCPUs (Intel Xeon).", "Together these used 30 vCPU-minutes."]}}